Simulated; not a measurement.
{"formula": "Ca2BiTaO6", "space_group": "P2_1/m", "property": "effective masses", "method": {"name": "r²SCAN without spin–orbit coupling or phonons, as the bare bands' conductivity masses, averaged over each edge's carriers at 300 K", "program": "The DFT code and BoltzTraP2 26.3.1", "known_error": "Without spin–orbit coupling, masses in compounds of Tl, Pb, Bi, Po or At can be far off, and in our tests on two lead chalcogenides were about four times the measured ones or more."}, "notes": ["A carrier's mass is the harmonic mean over directions.", "The distance to the next band is the least at one k-point, among the states within 0.1 eV of the edge.", "Spin–orbit coupling on its heavy atoms can change the masses markedly.", "Coordinates of k are in the reciprocal axes of the conventional cell.", "The remaining notes are on the crystal's structure and ground state.", "With spin–orbit coupling a gap in r²SCAN is usually too narrow, so it needn't be nearer the real one than the gap without."], "values": {"electron_mass_mₑ": 0.79, "electron_masses_by_direction_mₑ": {"at 8° from c": 0.61, "at 8° from the normal to the bc plane": 0.73, "along b": 1.2}, "electron_density_of_states_mass_mₑ": 0.83, "effective_density_of_conduction_states_at_300_K_per_cm3": 1.9e+19, "conduction_bottom_at": "zone-boundary point k = (0.5, 0, 0)", "distance_to_the_next_conduction_band_eV": 0.1, "hole_mass_mₑ": 0.62, "hole_masses_by_direction_mₑ": {"along b": 0.46, "at 18° from the normal to the bc plane": 0.5, "at 18° from c": 1.6}, "hole_density_of_states_mass_mₑ": 0.67, "effective_density_of_valence_states_at_300_K_per_cm3": 1.4e+19, "valence_top_at": "zone-boundary point k = (0, 0, 0.5)", "distance_to_the_next_valence_band_eV": 0.93}, "structure": {"cell": {"a": 5.725, "b": 8.021, "c": 5.937, "beta": 90.98}, "sites": [["Ca", "2e", -0.0005, 0.25, 0.5546], ["Ca", "2e", 0.5105, 0.25, 0.0554], ["Bi", "2a", 0, 0, 0], ["Ta", "2d", 0.5, 0, 0.5], ["O", "2e", 0.1458, 0.25, 0.9225], ["O", "2e", 0.3986, 0.25, 0.4542], ["O", "4f", 0.211, 0.5579, 0.6606], ["O", "4f", 0.344, 0.5566, 0.2117]], "relaxed_in": "r²SCAN", "starting_structure": "a calculated one from the Alexandria database"}, "ground_state": {"method": "r²SCAN", "program": "dft", "energy_above_hull_meV_per_atom": 108, "magnetic_order": "none"}, "notes_on_the_results": {"notes": ["The remaining notes are on the crystal's structure and ground state.", "Without spin–orbit coupling, a wide gap in r²SCAN of an oxide of Bi is typically within about 10% of the measured edge of absorption."]}, "run_times": {"this_property": ["r²SCAN single point with band energies, 5 runs (20 atoms, 36 k-points): from 12 s (bands at 65 k-points) to 26 s (bands at 320 k-points) on 16 vCPUs (Intel Xeon), summing to 1.7 min.", "r²SCAN single point with band energies (20 atoms, 36 k-points, bands at 25 k-points): 14 s on 4 vCPUs (Intel Xeon).", "BoltzTraP2, band interpolation and Boltzmann transport (20 atoms, 4 bands, 587 irreducible k-points): 22 s on 4 vCPUs (Intel Xeon).", "Together these used 29 vCPU-minutes."]}}